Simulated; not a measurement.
{"formula": "BaCaMnTe3", "space_group": "Cmcm", "property": "magnetic ordering temperature, exchange couplings and magnons", "method": {"name": "r²SCAN linear response, with a classical Monte Carlo", "program": "The DFT code and UppASD 6.0.2", "known_error": "On insulators it came within a fifth of the measured ordering temperature for 10 of 16 in our first test, but within a quarter for only 3 of 11 in a second, where it gave 0.5 to 5 times the measured one."}, "notes": ["The spins are turned slightly, with all the electrons free to relax, and the energy is mapped on E = −Σ J e·e over pairs of unit vectors, so a positive J favours parallel spins.", "The response is on a k-mesh of 24 points, with 252 empty bands and a smearing of 0.05 eV.", "The Curie–Weiss temperature is much rougher than an ordering temperature, and can have the wrong sign where couplings compete.", "A coupling's neighbours are the number of such pairs that an atom of its first site has, on average.", "With the same couplings, quantum spins S would have mean-field and Curie–Weiss temperatures (S + 1)/S times as large as these classical ones.", "For Cr, Mn, Fe and Ni, r²SCAN's couplings are about 1.1 to 1.7 times too strong (judging by Alaei et al., arXiv:2504.15764). Classical spins order too low, which partly hides that in the temperature.", "The values leave out spin–orbit coupling.", "The remaining notes are on the crystal's structure and ground state.", "Without a U, the gap in r²SCAN+rVV10 of a compound with moments on an open d shell can be several times too narrow.", "With spin–orbit coupling a gap in r²SCAN+rVV10 is usually too narrow, so it needn't be nearer the real one than the gap without.", "r²SCAN+rVV10 can choose the wrong magnetic order, or give one to a crystal that really has none."], "caution": "Some of these results are doubtful; see the notes after them.", "values": {"neel_temperature_K": null, "mean_field_temperature_K": 150, "curie_weiss_temperature_K": -195, "model_keeps_the_order": true, "magnon_bandwidth_meV": 18, "fastest_magnon_speed_km_per_s": 12, "mean_spins_with_what_they_induce_μB": {"Mn": 4.92}, "chief_couplings": [{"pair": "Mn–Mn", "distance_Å": 4.56, "neighbours": 2, "spins": "opposed", "J_meV": -14.9}, {"pair": "Mn–Mn", "distance_Å": 5.92, "neighbours": 2, "spins": "parallel", "J_meV": -2.1}, {"pair": "Mn–Mn", "distance_Å": 7.47, "neighbours": 4, "spins": "opposed", "J_meV": -3.3}, {"pair": "Mn–Mn", "distance_Å": 7.85, "neighbours": 4, "spins": "half opposed", "J_meV": -0.6}, {"pair": "Mn–Mn", "distance_Å": 9.06, "neighbours": 4, "spins": "half opposed", "J_meV": -0.38}]}, "structure": {"cell": {"a": 4.559, "b": 15.016, "c": 11.677}, "sites": [["Ba", "4c", 0, 0.2487, 0.25], ["Ca", "4a", 0, 0, 0], ["Mn", "4c", 0, 0.532, 0.25], ["Te", "4c", 0, 0.9273, 0.25], ["Te", "8f", 0, 0.3604, 0.565]], "relaxed_in": "r²SCAN+rVV10", "starting_structure": "a calculated one from the Open Quantum Materials Database"}, "ground_state": {"method": "r²SCAN+rVV10", "program": "dft", "energy_above_hull_meV_per_atom": 10, "magnetic_order": "antiferromagnetic"}, "notes_on_the_results": {"notes": ["In this calculation it is an insulator.", "All of one atom's couplings add up to: Mn +38.7 meV. In such a sum each counts as positive where it favours this order. The model fades them out between 7 and 14 Å, and each sum is of the faded ones, though the chief couplings are given whole. In the model, parallel spins lie 45 meV per spin above this order, with the structure held.", "In the model this order is stable against every small turn, so no spiral, canting or other order lies lower.", "In a classical Monte Carlo (UppASD) it orders at 28 K, against 150 K in mean field. In one direction the order has next to no stiffness, so the Monte Carlo's figure depends much on the shape of the sample that was simulated, and isn't given as a value.", "The magnons are from linear spin-wave theory without anisotropy. The long waves' speed in the slowest direction couldn't be settled.", "The remaining notes are on the crystal's structure and ground state.", "The ground state's band edges weren't searched for again with spin–orbit coupling, so its gap with that may be too wide."]}, "run_times": {"this_property": ["r²SCAN single point (24 atoms, 20 k-points, spin-polarised, light settings): 13 s on 16 vCPUs (AMD EPYC).", "r²SCAN single point with exchange couplings (24 atoms, 24 k-points, spin-polarised): 5.7 min on 16 vCPUs (AMD EPYC).", "UppASD, classical Heisenberg Monte Carlo temperature scan with the model's ground state and spin waves (4 spins and 100 couplings per cell, supercells of some thousands of spins): 35 s on 16 vCPUs (AMD EPYC).", "Together these used 1.7 vCPU-hours."]}}